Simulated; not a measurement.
{"formula": "BiAlO3", "space_group": "R3c", "property": "phonon spectrum", "method": {"name": "harmonic phonons by finite displacements in r²SCAN", "program": "The DFT code for the forces and phonopy 4.13 for the interpolation, with our own scripts for the force constants and sums", "known_error": "In our tests of r²SCAN on insulators without moments, the highest optical frequency at Γ, without any longitudinal shift, was typically 1.3% from the measured one (91 crystals) and the entropy at 298 K 1.2% (62), with nine in ten within about 6 and 4%, but one soft polar mode was 30% too low."}, "notes": ["The force constants are from frozen waves at 4 distinct wavevectors, on a superlattice that is at least 10 Å across.", "The LO–TO splitting is from Born charges and ε∞ found by perturbation theory with r²SCAN.", "The sums over the modes are given whether or not the crystal survives to each temperature, and leave out anharmonicity and thermal expansion.", "An instability between the calculated wavevectors could be missed, as could a weak one to a uniform strain.", "The Debye temperature is that of a Debye spectrum with the same mean frequency, and can lie far from the usual one, which rests on the sound waves.", "The dispersion's lines are in the reciprocal axes of the conventional cell, and run from Γ up to the wave that doubles the primitive cell. A point with * is interpolated, which is least sure for the lowest branches, and can make a real mode imaginary. At ζ = 0 the longitudinal modes have their shift for that direction.", "Wavevectors q are in the reciprocal axes of the conventional cell.", "The vibrations are calculated without spin–orbit coupling, which can shift them with such heavy atoms.", "The remaining notes are on the crystal's structure and ground state.", "The measured crystal that matches it was made under high pressure, and may be only metastable at normal pressure.", "A real form can lie above another if it is made at high pressure or temperature. DFT can also misrank two forms, as r²SCAN puts rutile above anatase, and hcp Co above bcc.", "With spin–orbit coupling a gap in r²SCAN is usually too narrow, so it needn't be nearer the real one than the gap without."], "caution": "The crystal's structure or ground state is in some doubt; see the notes after the results.", "structure": {"cell": {"a": 5.373, "c": 13.358}, "sites": [["Bi", "6a", 0, 0, 0], ["Al", "6a", 0, 0, 0.2241], ["O", "18b", 0.1352, 0.3445, 0.295]], "relaxed_in": "r²SCAN", "starting_structure": "a measured one from the Crystallography Open Database"}, "values": {"has_imaginary_modes": false, "highest_frequency_cm-1": 743, "optical_frequencies_at_gamma_cm-1": [76, 76, 127, 127, 130, 131, 240, 243, 243, 327, 378, 378, 387, 387, 404, 404, 406, 440, 440, 441, 512, 512, 514, 614, 614, 632, 743], "frequencies_at_zone_boundary_cm-1": {"q = (0, 1/2, 1)": [50, 66, 70, 83, 113, 114, 166, 231, 240, 289, 302, 325, 338, 349, 366, 377, 382, 390, 413, 427, 442, 494, 522, 537, 592, 593, 606, 614, 665, 706], "q = (0, 0, 3/2)": [62, 62, 62, 62, 121, 121, 220, 220, 220, 220, 270, 270, 345, 345, 384, 384, 384, 384, 449, 449, 449, 449, 553, 553, 553, 553, 584, 584, 716, 716], "q = (1/2, 0, 1/2)": [66, 66, 85, 85, 101, 101, 180, 180, 231, 231, 316, 316, 349, 349, 385, 385, 400, 400, 425, 425, 459, 459, 535, 535, 555, 555, 577, 577, 720, 720]}, "dispersion_cm-1": {"(ζ, 0, 0)": {"ζ = 0": [0, 0, 0, 76, 80, 127, 130, 131, 234, 240, 243, 250, 327, 378, 380, 387, 394, 404, 406, 440, 440, 441, 509, 512, 514, 566, 614, 632, 685, 743], "ζ = 3/4*": [52, 65, 72, 81, 115, 118, 187, 213, 238, 260, 275, 296, 314, 344, 383, 385, 393, 411, 426, 438, 441, 463, 511, 545, 559, 574, 587, 614, 690, 724], "ζ = 3/2": [50, 66, 70, 83, 113, 114, 166, 231, 240, 289, 302, 325, 338, 349, 366, 377, 382, 390, 413, 427, 442, 494, 522, 537, 592, 593, 606, 614, 665, 706]}, "(ζ, ζ, 0)": {"ζ = 0": [0, 0, 0, 76, 80, 127, 130, 131, 234, 240, 243, 250, 327, 378, 380, 387, 394, 404, 406, 440, 440, 441, 509, 512, 514, 566, 614, 632, 685, 743], "ζ = 1/3*": [60, 65, 85, 90, 99, 117, 188, 238, 251, 275, 284, 301, 339, 342, 365, 390, 399, 405, 426, 435, 453, 467, 515, 525, 574, 575, 597, 605, 702, 703], "ζ = 1/2": [50, 66, 70, 83, 113, 114, 166, 231, 240, 289, 302, 325, 338, 349, 366, 377, 382, 390, 413, 427, 442, 494, 522, 537, 592, 593, 606, 614, 665, 706]}, "(0, 0, ζ)": {"ζ = 0": [0, 0, 0, 76, 76, 127, 127, 130, 173, 243, 243, 272, 327, 378, 378, 387, 387, 404, 404, 440, 440, 441, 512, 512, 514, 606, 614, 614, 671, 743], "ζ = 3/4*": [40, 40, 74, 74, 99, 124, 160, 160, 208, 248, 248, 286, 312, 376, 376, 389, 389, 410, 422, 422, 452, 452, 516, 516, 542, 598, 598, 605, 684, 738], "ζ = 3/2": [62, 62, 62, 62, 121, 121, 220, 220, 220, 220, 270, 270, 345, 345, 384, 384, 384, 384, 449, 449, 449, 449, 553, 553, 553, 553, 584, 584, 716, 716]}}, "density_of_states": {"bin_width_cm-1": 40, "percent_of_modes": [0, 10, 8, 2, 4, 4, 6, 6, 5, 12, 10, 6, 4, 5, 8, 4, 1, 4, 2]}, "mean_frequency_cm-1": 359, "mean_frequency_by_element_cm-1": {"Bi": 101, "Al": 401, "O": 431}, "debye_temperature_of_the_mean_frequency_K": 689, "widest_gap_cm-1": 33, "branch_groups": [{"branches": 28, "range_cm-1": [0, 632], "kinetic_energy_percent": {"O": 58, "Bi": 21, "Al": 21}}, {"branches": 2, "range_cm-1": [665, 743], "kinetic_energy_percent": {"O": 88, "Al": 12}}], "zero_point_energy_meV_per_atom": 66.8, "vibrational_free_energy_meV_per_atom": {"50 K": 66, "100 K": 64, "200 K": 55, "298 K": 38, "600 K": -50, "1000 K": -222}, "vibrational_entropy_J_per_K_mol_atoms": {"50 K": 2.0, "100 K": 5.6, "200 K": 13.2, "298 K": 20.0, "600 K": 34.9, "1000 K": 47.1}, "isochoric_heat_capacity_J_per_K_mol_atoms": {"50 K": 3.5, "100 K": 7.5, "200 K": 14.8, "298 K": 19.0, "600 K": 23.1, "1000 K": 24.3}, "isochoric_specific_heat_at_298_K_J_per_g_K": 0.334, "mean_on_site_force_constant_N_per_m": {"Bi": 193, "Al": 280, "O": 199}, "rms_displacement_along_one_axis_at_298_K_Å": {"Bi": 0.08, "Al": 0.066, "O": 0.079}, "rms_displacement_along_one_axis_at_0_K_Å": {"Bi": 0.032, "Al": 0.043, "O": 0.055}, "rms_displacement_by_axis_at_298_K_Å": {"Bi": {"c": 0.067, "perpendicular to c": 0.085}, "Al": {"c": 0.067, "perpendicular to c": 0.066}, "O": {"c": 0.076, "perpendicular to c": 0.08}}}, "ground_state": {"method": "r²SCAN", "program": "dft", "energy_above_hull_meV_per_atom": 53, "magnetic_order": "none"}, "notes_on_the_results": {"notes": ["The optical frequencies at Γ are without the shift of the longitudinal modes, which takes none above the highest.", "The zone's boundary is listed only where a wave doubles the cell. The softest mode there has 98% of its kinetic energy on Bi, and moves the atoms mostly perpendicular to c. Bi moves furthest.", "The remaining notes are on the crystal's structure and ground state.", "Another structure of this formula, one built by analogy with a form of BiGaO₃, in space group Pcca, lies 7 meV per atom below the crystal.", "Without spin–orbit coupling, a wide gap in r²SCAN of an oxide of Bi is typically within about 10% of the measured edge of absorption."]}, "run_times": {"this_property": ["r²SCAN single point, 46 runs: from 8 s (10 atoms, 128 k-points) to 28 s (20 atoms, 64 k-points) on 4 vCPUs (AMD EPYC), summing to 16 min.", "r²SCAN DFPT permittivity and Born charges with their ground state (10 atoms, 108 k-points, further k-points of its own for the field's response): 11 s on 4 vCPUs (AMD EPYC).", "phonopy, phonon spectrum and thermal properties from given force constants (10 atoms): 5 s on 4 vCPUs (AMD EPYC).", "phonopy, phonon density of states from given force constants (10 atoms): 2 s on 4 vCPUs (Intel Xeon).", "phonopy, phonon dispersion from given force constants (10 atoms): 1 s on 4 vCPUs (Intel Xeon).", "Together these used 65 vCPU-minutes."]}}